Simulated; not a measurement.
{"fragment": "SiH3SiH2SiH2", "formula": "Si3H7", "covered_by": "(Cp)*, 6 in the cell, or 4.0 a nm²", "abbreviations": {"Cp": "cyclopentadienyl, C5H5"}, "face": "CoSi₂(111)", "about": "Part of a network of reactions for the thermal atomic layer deposition of CoSi2 on itself. The slab was cut from the crystal at rev-vdW-DF2's lattice (a = 5.349 Å), and is 10.7 Å thick, with its lowest 50% of atoms held and Si outermost. In rev-vdW-DF2 it had the lowest surface energy of 18 endings of 9 low-index faces that aren't polar, each in its smallest cell, at chemical potentials midway between those of the film's equilibria with its two neighbouring solids. In rev-vdW-DF2's tests of this slab with Cl, CO and an adatom, a finer k-mesh than the energies' moved an energy of adsorption by up to 0.02 eV (1.6%), a wider cell (where the site was the same) by 0.01 eV (1.2%), and more held layers by 0.09 eV (7.5%), where the percentages are of those energies' mean size.", "method": "Plane-wave PAW DFT in our DFT code. rev-vdW-DF2 made the structures and vibrations, from starts that learned potentials proposed, and r²SCAN+rVV10, optB88-vdW and RPBE are single points on those structures. optB88-vdW is close kin to rev-vdW-DF2, so their agreement shows little. RPBE has no dispersion, so it binds large fragments too weakly, to the slab and to each other. A star marks what is adsorbed. Energies are electronic, with no zero-point energy unless they say so. PET-MAD ran with D3 dispersion. The slab is Co48Si96, with its lowest 72 atoms held, in a cell of 1.49 nm² by 30 Å, with a dipole correction. Its k-mesh is 2×2 shifted for structures and 3×3 shifted for energies, which are extrapolated from a Gaussian smearing of 0.2 eV. Each energy had a search for lower electronic states. rev-vdW-DF2's also tested for a magnet, and the other methods have spin only where it found one. In a bond or a structure the slab's atoms are marked (s) and the layer's (l), and z is from the slab's highest atom under the layer alone. Atoms count as bonded within 1.22 times the sum of their covalent radii plus 0.1 Å, and hollows of different stacking aren't told apart. Wavenumbers are with the slab held still, so by the reduced mass the stretch of a bond to one of its atoms is too low, by up to about half where that atom is much the lighter. The layer is held still too, so the stretch of a heavy atom's bond to one of its light atoms can be several times too low. The layer's copies are spectators, and whatever the equation names is added to them. Every structure has that same count, which stay whole on the slab but are arranged anew, and its energy is taken against the layer alone, as its own search arranged it, which needn't be the lowest way. What is added can squeeze the spectators into the rest of a small cell, which can cost more than on a wide face at this coverage. Only a metal atom that is added, bare or in a complex, may bond to spectators, and not if one of its ligands is their like. Any other bond to one counts as another species, and so as another step. Whether such a layer would form, or last at a process's temperature, isn't tested here.", "the_layer_alone_in_rev-vdW-DF2": {"copies_by_their_bonds": {"C to 1 Si": 3, "C to 1 Co; C to 1 Si (×2)": 1, "C to 1 Co; C to 1 Co and 1 Si; C to 1 Si": 1, "C to 1 Co and 1 Si (×4); C to 1 Si": 1}}, "known_errors": ["Against 9 binding energies of H, O and small molecules on Ru, Rh and Ir, derived from measurements, the mean absolute error was 0.33 eV (29% of the mean size) in rev-vdW-DF2, 0.49 (43%) in r²SCAN+rVV10, 0.33 (29%) in optB88-vdW and 0.29 (25%) in RPBE. In rev-vdW-DF2, all of them were too strong. RPBE's error is mostly that of NH₃ and two alkanes, which it binds too weakly or not at all. In rev-vdW-DF2, 7 differences between them of over 0.2 eV (0.61 on average) were 25% off, and 100% had the right sign. So rev-vdW-DF2 missed our pass mark (0.2 eV and 25%, with differences under 50% off and 85% right in sign). Trends between faces are barely tested. No measured case had a halogen, a precursor or a large ligand, or was on Mo or a compound.", "That check is of clean faces. Among spectators only two values were checked, water's binding among O on Ru and CO's barrier to burning among O on Rh (with 0.44 of a layer, against the measured 0.5), and the mean absolute error was 0.18 eV (20% of the mean size) in rev-vdW-DF2, 0.33 (37%) in r²SCAN+rVV10, 0.18 (21%) in optB88-vdW and 0.27 (30%) in RPBE. These are too few for a pass.", "A lower arrangement may exist. A fragment that is no step's reactant has seldom had such a start.", "Of 161 random states and tops on covered faces, a search twice as long from another seed found one lower by over 0.1 eV for 29 (18%), by 1.12 eV at most, and only a higher one for 25. It found one for 1 of the 2 that had none.", "In 14 random cases with no spin in the narrower cells, VASP's r²SCAN+rVV10 gave the saddles' heights over their two ends within 0.008 eV of this program's on average (1.0% of their mean size), and 0.04 eV at worst."], "search": "The learned potential PET-MAD relaxed 68 starts, and then 32 changes to the lowest. Some were set aside, as it bonded to a spectator (11 starts); a spectator rose out of contact with the slab (9 starts); it broke up (3 starts); two spectators came within bonding distance (3 starts); a spectator broke up (2 starts). Another learned potential relaxed the lowest again. DFT relaxed 4 of the proposed structures.", "reaction": "3 SiH4(g) → SiH3SiH2SiH2* + 2.5 H2(g)", "its_energy_eV": {"covered": {"rev-vdW-DF2": -0.29, "r²SCAN+rVV10": -0.27, "optB88-vdW": -0.44, "RPBE": 1.48, "range": "1.92 eV, 310% of their mean size (0.17 eV without RPBE)", "signs": "differ, but only by RPBE's"}, "clean": {"rev-vdW-DF2": -1.04, "r²SCAN+rVV10": -1.11, "optB88-vdW": -0.97, "RPBE": -0.09}}, "rise_from_the_clean_face_eV": {"rev-vdW-DF2": 0.75, "r²SCAN+rVV10": 0.85, "optB88-vdW": 0.53, "RPBE": 1.56, "range": "1.03 eV, 112% of their mean size (0.32 eV without RPBE)", "signs": "agree"}, "in_rev-vdW-DF2": {"bonded": "Si to 1 Co and 2 Si", "bonded_on_the_clean_face": "Si to 1 Co and 2 Si", "bonds_to_the_slab_Å": {"Si1–Co(s)": [2.29], "Si1–Si(s)": [2.67, 2.85]}, "own_bonds_Å": {"Si1–H2": 1.52, "Si1–H3": 1.55, "Si1–Si4": 2.38, "Si4–H5": 1.5, "Si4–H6": 1.5, "Si4–Si7": 2.35, "Si7–H8": 1.5, "Si7–H9": 1.5, "Si7–H10": 1.5}, "bader_charge_e": -0.08, "bader_charges_e": {"Si1": 1.21, "Si4": 1.27, "Si7": 1.92}, "work_function_eV": {"the_layer_alone": 4.06, "with_it": 4.21}, "wavenumbers_cm-1": "47 61 99 104 107 149 180 237 358 401 426 478 486 495 623 648 702 746 846 898 913 913 921 1834 2011 2101 2137 2142 2149 2152", "to_the_nearest_spectators_Å": ["H2–H(l) 1.74", "H3–H(l) 2.17", "H9–H(l) 2.36"], "structure_Å": "Si1 0.00 0.00 1.60; H2 -1.25 -0.78 1.96; H3 1.04 -1.09 1.95; Si4 0.00 0.97 3.77; H5 0.90 2.11 4.09; H6 -1.40 1.41 4.07; Si7 0.50 -0.91 5.09; H8 0.27 -0.66 6.55; H9 -0.35 -2.06 4.67; H10 1.93 -1.31 4.90; Co(s) 0.10 0.48 -0.64; Si(s) -2.17 0.52 -0.18; Si(s) 1.31 -1.38 -0.27; H(l) -1.09 -2.50 1.85; H(l) 3.04 -0.67 2.67; H(l) -2.50 -2.42 3.76"}, "notes": ["Some of the clean face's values are from a cell of another width."], "doubts": ["Some of these results are doubtful; see the notes after them."], "notes_on_the_results": {"doubts": ["SiH3SiH2SiH2* on the clean face has a pose 0.38 eV lower in rev-vdW-DF2 that counts as broken, though its Si–H distance is only 2.06 Å, so its energy depends on where a bond is taken to end.", "In rev-vdW-DF2 2 of 4 starts of SiH3SiH2SiH2* on the clean face didn't stay as they were. The lowest of those became SiH3SiHSiH2* + H*, 0.38 eV below the given state, which may be short-lived."]}, "run_times": ["a search for a fragment's layers with the learned potential PET-MAD (244 atoms): 6,794 s on 16 vCPUs (AMD EPYC).", "anneals by molecular dynamics, and relaxations with a learned potential, and not DFT (204 atoms): 115 s on one shared H100.", "relaxations with a learned potential, and not DFT, 2 runs (204 to 214 atoms): 3 to 4 s each on one shared H100.", "rev-vdW-DF2 relaxation of a slab in our DFT code, 8 runs (204 to 214 atoms): 220 to 2,240 s each on 16 vCPUs (AMD EPYC, Intel Xeon).", "rev-vdW-DF2 single point on a slab in our DFT code, with a search for lower electronic states, 2 runs (204 to 214 atoms): 369 to 405 s each on 32 vCPUs (AMD EPYC).", "a search for a fragment's poses with the learned potential PET-MAD (154 atoms): 644 s on 16 vCPUs (AMD EPYC).", "a search for a fragment's poses among spectators with the learned potential PET-MAD (214 atoms): 1,250 s on 16 vCPUs (AMD EPYC).", "r²SCAN+rVV10 single point on a slab in our DFT code, with a search for lower electronic states, 2 runs (204 to 214 atoms): 197 to 420 s each on 32 vCPUs (AMD EPYC, Intel Xeon).", "optB88-vdW single point on a slab in our DFT code, with a search for lower electronic states, 2 runs (204 to 214 atoms): 70 to 119 s each on 32 vCPUs (AMD EPYC).", "RPBE single point on a slab in our DFT code, with a search for lower electronic states, 2 runs (204 to 214 atoms): 59 to 61 s each on 32 vCPUs (AMD EPYC).", "rev-vdW-DF2 single point on a slab in our DFT code, with a search for lower electronic states (204 atoms): 80 s on 16 vCPUs (AMD EPYC).", "rev-vdW-DF2 force constants of an adsorbate by finite differences in our DFT code, 2 runs (214 atoms): 1,939 to 4,175 s each on 16 vCPUs (Intel Xeon)."]}